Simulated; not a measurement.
{"fragment": "OH", "formula": "HO", "face": "CoSi₂(111)", "about": "Part of a network of reactions for the thermal atomic layer deposition of CoSi2 on itself. The slab was cut from the crystal at rev-vdW-DF2's lattice (a = 5.349 Å), and is 10.7 Å thick, with its lowest 50% of atoms held and Si outermost. In rev-vdW-DF2 it had the lowest surface energy of 18 endings of 9 low-index faces that aren't polar, each in its smallest cell, at chemical potentials midway between those of the film's equilibria with its two neighbouring solids. In rev-vdW-DF2's tests of this slab with Cl, CO and an adatom, a finer k-mesh than the energies' moved an energy of adsorption by up to 0.02 eV (1.6%), a wider cell (where the site was the same) by 0.01 eV (1.2%), and more held layers by 0.09 eV (7.5%), where the percentages are of those energies' mean size.", "method": "Plane-wave PAW DFT. rev-vdW-DF2 made the structures and vibrations, from starts that learned potentials proposed, and r²SCAN+rVV10, optB88-vdW and RPBE are single points on those structures. optB88-vdW is close kin to rev-vdW-DF2, so their agreement shows little, and RPBE has no dispersion, so it binds large fragments too weakly. A star marks what is adsorbed. Each fragment is alone in its cell on a clean face, where a film that grows is crowded and rough. Energies are electronic, with no zero-point energy unless they say so. The slab is Co36Si72, with its lowest 54 atoms held, in a cell of 1.12 nm² by 25 Å, with a dipole correction. Its k-mesh is 2×2 shifted for structures and 3×3 shifted for energies, which are extrapolated from a Gaussian smearing of 0.2 eV. Each energy had a search for lower electronic states. rev-vdW-DF2's also tested for a magnet, and the other methods have spin only where it found one. Free molecules and solids were relaxed in rev-vdW-DF2 too, in cells and meshes of their own, and each method has one cutoff for them and the slab. Atoms count as bonded within 1.22 times the sum of their covalent radii plus 0.1 Å, and hollows of different stacking aren't told apart. Wavenumbers are with the slab held still, so by the reduced mass the stretch of a bond to one of its atoms is too low, by up to about half where that atom is much the lighter.", "search": "The learned potential PET-MAD relaxed 32 starts, which were made by docking it at random sites. It then tried 16 changes to the lowest. Another learned potential relaxed 48 more starts. DFT relaxed 3 of the proposed structures.", "known_errors": ["Against 9 binding energies of H, O and small molecules on Ru, Rh and Ir, derived from measurements, the mean absolute error was 0.33 eV (29% of the mean size) in rev-vdW-DF2, 0.49 (43%) in r²SCAN+rVV10, 0.33 (29%) in optB88-vdW and 0.29 (25%) in RPBE. In rev-vdW-DF2, all of them were too strong. RPBE's error is mostly that of NH₃ and two alkanes, which it binds too weakly or not at all. In rev-vdW-DF2, 7 differences between them of over 0.2 eV (0.61 on average) were 25% off, and 100% had the right sign. So rev-vdW-DF2 missed our pass mark (0.2 eV and 25%, with differences under 50% off and 85% right in sign). Trends between faces are barely tested. No measured case had a halogen, a precursor or a large ligand, or was on Mo or a compound.", "A random 75 early fragments were searched again, about three times as hard and from another seed. In rev-vdW-DF2 that found a state over 0.1 eV lower (3% of a mean formation energy) in 6 of them, by at most 0.8 eV. The larger ones among them had had about 50 to 65 starts on PET-MAD, where later ones have 112."], "formation_energy_eV": {"reaction": "H2O(g) → OH* + 0.5 H2(g)", "rev-vdW-DF2": -0.7, "r²SCAN+rVV10": -0.83, "optB88-vdW": -0.76, "RPBE": -0.38, "range": "0.45 eV, 67% of their mean size (0.13 eV without RPBE)", "signs": "agree"}, "in_rev-vdW-DF2": {"bonded": "O to 1 Si", "bonds_to_the_slab_Å": {"O1–Si(s)": [1.67]}, "own_bonds_Å": {"O1–H2": 0.97}, "bader_charge_e": -0.79, "bader_charges_e": {"O1": -1.36, "H2": 0.57}, "work_function_eV": {"clean": 5.15, "with_it": 5.07}, "largest_move_of_a_slab_atom_Å": 0.08, "poses_and_their_eV_above_it_on_the_structures_mesh": [["O to 1 Si", 0.0], ["O to 1 Co and 1 Si", 0.03]], "structure_Å": "O1 0.00 0.00 1.75; H2 -0.82 -0.28 2.19; Si(s) -0.05 0.01 0.08"}, "run_times": ["a search for a fragment's poses with the learned potential PET-MAD (110 atoms): 128 s on 16 vCPUs (AMD EPYC).", "relaxations with a learned potential, and not DFT (110 atoms): 4 s on one shared H100.", "rev-vdW-DF2 relaxation of a slab, 4 runs (108 to 110 atoms): 32 to 146 s each on 16 vCPUs (AMD EPYC).", "rev-vdW-DF2 single point on a slab, with a search for lower electronic states, 4 runs (108 to 110 atoms): 21 to 365 s each on 16 vCPUs (AMD EPYC).", "r²SCAN+rVV10 single point on a slab, with a search for lower electronic states, 2 runs (108 to 110 atoms): 135 to 190 s each on 16 vCPUs (AMD EPYC).", "optB88-vdW single point on a slab, with a search for lower electronic states, 2 runs (108 to 110 atoms): 38 to 68 s each on 16 vCPUs (AMD EPYC).", "RPBE single point on a slab, with a search for lower electronic states, 2 runs (108 to 110 atoms): 31 to 52 s each on 16 vCPUs (AMD EPYC).", "rev-vdW-DF2 force constants of an adsorbate by finite differences in the DFT code (110 atoms): 268 s on 16 vCPUs (AMD EPYC)."]}